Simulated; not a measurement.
{"formula": "NiAsO4·H2O", "space_group": "C2/c", "property": "effective masses", "method": {"name": "r²SCAN+U without spin–orbit coupling or phonons, as the bare bands' conductivity masses, averaged over each edge's carriers at 300 K", "program": "The DFT code and BoltzTraP2 26.3.1"}, "notes": ["A carrier's mass is the harmonic mean over directions.", "The distance to the next band is the least at one k-point, among the states within 0.1 eV of the edge.", "The moments are held in their order, which a real crystal may have lost at 300 K. Another order, even of nearly the same energy, can halve or double a heavy mass.", "These masses can depend strongly on the U, and with the same U two codes differed by a quarter in one of our tests. Real carriers in such a crystal may hop as small polarons, which are left out.", "Coordinates of k are in the reciprocal axes of the conventional cell.", "The remaining notes are on the crystal's structure and ground state.", "In our tests on oxides, the gap in r²SCAN with a U missed measured ones by 0.5 eV on average, and was about as often too wide as too narrow.", "r²SCAN+U can choose the wrong magnetic order, or give one to a crystal that really has none."], "caution": "Some of these results are doubtful; see the notes after them.", "structure": {"cell": {"a": 6.831, "b": 7.812, "c": 7.265, "beta": 113.26}, "sites": [["Ni", "4c", 0.25, 0.25, 0], ["H", "8f", 0.0783, 0.0455, 0.6933], ["As", "4e", 0, 0.432, 0.25], ["O", "4e", 0, 0.8778, 0.25], ["O", "8f", 0.0207, 0.3097, 0.0673], ["O", "8f", 0.2271, 0.4511, 0.8518]], "relaxed_in": "r²SCAN+U (U = 2.4 eV on Ni)", "starting_structure": "a calculated one from the Open Quantum Materials Database"}, "values": {"electron_mass_mₑ": 3.6, "electron_masses_by_direction_mₑ": {"at 14° from a": 2.3, "along b": 3.4, "at 14° from the normal to the ab plane": 9.3}, "electron_density_of_states_mass_mₑ": 5.1, "effective_density_of_conduction_states_at_300_K_per_cm3": 2.9e+20, "conduction_bottom_at": "zone-boundary point k = (1, 0, −0.5)", "distance_to_the_next_conduction_band_of_its_spin_eV": 1.65, "hole_mass_mₑ": 3.0, "hole_masses_by_direction_mₑ": {"along [10−1]": 1.9, "along b": 4.2, "at 3° from [101]": 4.3}, "hole_density_of_states_mass_mₑ": 3.0, "effective_density_of_valence_states_at_300_K_per_cm3": 1.3e+20, "valence_top_at": "Γ", "distance_to_the_next_valence_band_of_its_spin_eV": 0.22}, "ground_state": {"method": "r²SCAN+U", "program": "dft", "energy_above_hull_meV_per_atom": 65, "magnetic_order": "antiferromagnetic"}, "notes_on_the_results": {"notes": ["The gap of these bands, 0.97 eV, is well under HSE06's, 2.45, but HSE06 can overstate the gaps of such compounds, so either may be the nearer."], "on_the_method": {"known_error": "We have no test on magnets or on bands as narrow as its electrons', whose masses depend strongly on the functional and the U, and whose real carriers often hop as small polarons."}}, "run_times": {"this_property": ["r²SCAN+U single point with band energies, 5 runs (18 atoms, 245 k-points, spin-polarised): from 20 s (bands at 265 k-points) to 46 s (bands at 320 k-points) on 16 vCPUs, summing to 3.0 min.", "BoltzTraP2, band interpolation and Boltzmann transport (18 atoms, 8 bands, 668 irreducible k-points): 12 s on 4 vCPUs (Intel Xeon).", "Together these used 49 vCPU-minutes."]}}